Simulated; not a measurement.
{"formula": "Sc2Pd4In3", "space_group": "P-3m1", "property": "relaxed structure and formation energy", "method": {"name": "r²SCAN", "program": "dft", "known_error": "On alloys and other crystals with few anions or none in our tests, it missed measured formation enthalpies by 0.05 eV per atom and volumes by 1.5% on average. Its competing phases and elements may have used any of our builds. Put on one zero, their energies agreed within 0.13 meV per atom in nine of ten, but about one magnetic run in fifty ended in another state."}, "notes": ["A learned potential took the relaxation's first steps, and DFT finished it. No distortion of lower symmetry was looked for, except any that an order of spins or orbitals brings, so the crystal may be unstable against one.", "The hull is built from a list of measured and predicted phases of these elements, in the same method. Most of those were relaxed by a learned potential and then loosely by DFT, which in a few left the potential's cell as it was.", "In our tests the cohesive energies of 22 transition metals missed by 0.4 eV per atom on average, and a compound carries its elements' errors in proportion.", "The states at the Fermi level are averaged over about 0.1 eV.", "A label such as Pd1 counts that element's sites, in the structure's order.", "The formation energy is relative to hcp Sc (ferromagnetic in r²SCAN, unlike the real metal; the moments lower that metal by about 40 meV per Sc atom), fcc Pd (ferromagnetic in r²SCAN, unlike the real metal; the moments lower that metal by about 10 meV per Pd atom) and tetragonal In.", "Our list of phases has no other structure of this formula, so none was compared."], "structure": {"cell": {"a": 4.645, "c": 8.716}, "sites": [["Sc", "2d", "1/3", "2/3", 0.2128], ["Pd", "2c", 0, 0, 0.3344], ["Pd", "2d", "1/3", "2/3", 0.8978], ["In", "1a", 0, 0, 0], ["In", "2d", "1/3", "2/3", 0.5814]], "relaxed_in": "r²SCAN", "before_relaxation": {"source": "a calculated one from the Alexandria database", "space_group": "P-3m1", "cell": {"a": 4.68, "c": 8.791}, "sites": [["Sc", "2d", "1/3", "2/3", 0.2131], ["Pd", "2c", 0, 0, 0.334], ["Pd", "2d", "1/3", "2/3", 0.8983], ["In", "1a", 0, 0, 0], ["In", "2d", "1/3", "2/3", 0.5821]]}}, "values": {"formation_energy_eV_per_atom": -0.749, "energy_above_hull_meV_per_atom": 59, "cohesive_energy_eV_per_atom": 4.27, "band_gap_eV": 0.0, "states_at_fermi_level_per_eV_per_atom": 0.42, "unenhanced_sommerfeld_coefficient_mJ_per_K2_per_mol_of_atoms": 0.98, "density_g_per_cm3": 8.77, "volume_Å3_per_atom": 18.09, "magnetic_order": "none", "dimensions_of_bonding": 3, "is_polar": false, "nearest_neighbours_Å": {"Sc–Pd": 2.75, "Pd–In": 2.76}, "neighbours": {"Sc": "7 Pd (1 at 2.75, 3 at 2.85 and 3 at 2.88 Å) and 7 In (1 at 3.21, 3 at 3.23 and 3 at 3.26 Å)", "Pd1": "4 In (3 at 2.78 and 1 at 2.91 Å), 3 Sc at 2.88 Å and 1 Pd at 2.89 Å", "Pd2": "4 Sc (1 at 2.75 and 3 at 2.85 Å), 4 In (1 at 2.76 and 3 at 2.83 Å) and 3 Pd at 3.22 Å", "In1": "8 Pd (6 at 2.83 and 2 at 2.91 Å) and 6 Sc at 3.26 Å", "In2": "4 Pd (1 at 2.76 and 3 at 2.78 Å), 3 In at 3.03 Å and 4 Sc (1 at 3.21 and 3 at 3.23 Å)"}, "lowest_mixture_of_other_formulas": [{"formula": "ScPd2In", "space_group": "Fm-3m", "share_of_atoms": 0.711, "formation_energy_eV_per_atom": -0.882, "structure_is_from": "the Materials Project"}, {"formula": "ScPdIn2", "space_group": "I4mm", "share_of_atoms": 0.178, "formation_energy_eV_per_atom": -0.673, "structure_is_by_analogy": true}, {"formula": "Pd2In3", "space_group": "P-3m1", "share_of_atoms": 0.111, "formation_energy_eV_per_atom": -0.556, "structure_is_from": "the Materials Project"}], "energy_above_that_mixture_meV_per_atom": 59}, "notes_on_the_results": {"notes": ["No lower state came from starting with parallel or opposed spins."]}, "run_times": {"relaxation_and_ground_state": ["The learned potential PET-MAD, first guess at the structure, which DFT may not use (9 atoms): 12 s on 4 vCPUs (AMD EPYC).", "r²SCAN single point, 8 runs (9 atoms): from 8 s (256 k-points, light settings) to 17 s (243 k-points, spin-polarised, light settings) on 4 vCPUs (AMD EPYC), summing to 99 s.", "r²SCAN single point, 4 runs (18 atoms, 128 k-points, spin-polarised, light settings): 9 to 27 s each on 16 vCPUs (AMD EPYC), summing to 66 s.", "r²SCAN relaxation (9 atoms, 288 k-points, 6 steps): 11 s on 16 vCPUs (AMD EPYC).", "r²SCAN single point with band energies (9 atoms, 375 k-points, bands at 161 k-points): 11 s on 16 vCPUs (AMD EPYC).", "Together these used 31 vCPU-minutes."]}}